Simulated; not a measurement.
{"formula": "Ga7AlP8", "space_group": "F-43m", "property": "electronic permittivity and Born charges", "method": {"name": "HSE06 perturbation theory, with the ions held, on the structure from r²SCAN", "program": "dft", "known_error": "In our tests of HSE06 on 19 crystals without moments, the electronic permittivity was typically 2% from the measured one, and at worst 35% too low."}, "notes": ["Those differ slightly, which adds to the error of any difference between the runs, and can by itself fail a check.", "The indices and the reflectance, at normal incidence, hold well below the gap and above the vibrations, and the polarisability is by Clausius and Mossotti's relation.", "Tensors have x along a and y in the plane of a and b, and a Born tensor is that of the atom at its site's listed position, with a row for each direction of the field. An element's sites are numbered in the structure's order.", "The structure's stability wasn't tested in HSE06.", "The remaining notes are on the crystal's structure and ground state.", "The gap in r²SCAN is typically 20 to 30% too narrow, by our tests."], "values": {"electronic_permittivity": 8.68, "refractive_index": 2.95, "principal_refractive_indices": [2.946, 2.946, 2.946], "birefringence": 0.0, "reflectance_below_the_gap": 0.243, "electronic_polarisability_Å3_per_formula_unit": 55.8, "electronic_permittivity_tensor": [[8.68, 0, 0], [0, 8.68, 0], [0, 0, 8.68]], "born_charges_e": [{"site": "Ga1", "mean": 2.18}, {"site": "Ga2", "mean": 2.21, "tensor": [[2.25, 0, 0], [0, 2.19, 0.03], [0, 0.03, 2.19]]}, {"site": "Al", "mean": 2.2}, {"site": "P1", "mean": -2.22, "tensor": [[-2.22, 0.02, 0.02], [0.02, -2.22, 0.02], [0.02, 0.02, -2.22]]}, {"site": "P2", "mean": -2.2}]}, "structure": {"cell": {"a": 10.912}, "sites": [["Ga", "4a", 0, 0, 0], ["Ga", "24g", 0.0001, 0.25, 0.25], ["Al", "4b", 0.5, 0.5, 0.5], ["P", "16e", 0.375, 0.375, 0.375], ["P", "16e", 0.875, 0.875, 0.875]], "relaxed_in": "r²SCAN", "starting_structure": "an ordered model of a disordered alloy, made by putting other elements into a structure from the Materials Project or the Crystallography Open Database and relaxing it with the learned potential PET-OMat"}, "ground_state": {"method": "r²SCAN", "program": "dft", "energy_above_hull_meV_per_atom": 2, "magnetic_order": "none"}, "run_times": {"this_property": ["HSE06 single point (16 atoms, 16 k-points): 18 s on 16 vCPUs (AMD EPYC).", "HSE06 DFPT permittivity and Born charges with their ground state (16 atoms, 16 k-points): 2.1 min on 16 vCPUs (AMD EPYC).", "HSE06 DFPT permittivity and Born charges with their ground state (16 atoms, 4×4×4 k-mesh, 8×8×8 k-mesh for the field's response in a reduced basis, 2×2×2 k-mesh for the exact exchange in that response): 9.4 min on 32 vCPUs (AMD EPYC).", "r²SCAN DFPT permittivity and Born charges with their ground state (16 atoms, 16 k-points): 45 s on 4 vCPUs (AMD EPYC).", "r²SCAN DFPT permittivity and Born charges with their ground state (16 atoms, 4×4×4 k-mesh, 4×4×4 k-mesh for the density and further k-points of its own for the field's response): 19 s on 16 vCPUs (AMD EPYC).", "Together these used 5.8 vCPU-hours."]}}